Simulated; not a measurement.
{"step": "Si3H8* + F* → SiH3SiH2SiH2* + HF*", "face": "Mo₅Si₃(110)", "about": "Part of a network of reactions for the thermal atomic layer deposition of Mo5Si3 on itself. The slab was cut from the crystal at rev-vdW-DF2's lattice (a = 9.661, c = 4.905 Å), and is 6.8 Å thick, with its lowest 39% of atoms held and Si outermost. In rev-vdW-DF2 it had the lowest surface energy of 18 endings of 3 low-index faces that aren't polar, each in its smallest cell, at chemical potentials midway between those of the film's equilibria with its two neighbouring solids. In rev-vdW-DF2's tests of this slab with Cl, CO and an adatom, a finer k-mesh than the energies' moved an energy of adsorption by up to 0.01 eV (0.7%), a wider cell (where the site was the same) by 0.010 eV (0.5%), and more held layers by 0.11 eV (5.8%), where the percentages are of those energies' mean size.", "method": "Plane-wave PAW DFT in our DFT code. rev-vdW-DF2 made the structures and vibrations, from starts that learned potentials proposed, and r²SCAN+rVV10, optB88-vdW and RPBE are single points on those structures. optB88-vdW is close kin to rev-vdW-DF2, so their agreement shows little, and RPBE has no dispersion, so it binds large fragments too weakly. A star marks what is adsorbed. Each fragment is alone in its cell on a clean face, where a film that grows is crowded and rough. Energies are electronic, with no zero-point energy unless they say so. The slab is Mo30Si24, with its lowest 21 atoms held, in a cell of 1.01 nm² by 22.5 Å, with a dipole correction. Its k-mesh is 2×2 shifted for structures and 3×3 for energies, which are extrapolated from a Gaussian smearing of 0.2 eV. Each energy had a search for lower electronic states. rev-vdW-DF2's also tested for a magnet, and the other methods have spin only where it found one. Wavenumbers are with the slab held still, so by the reduced mass the stretch of a bond to one of its atoms is too low, by up to about half where that atom is much the lighter. Reactants and products are each at their lowest found, and apart, from runs that aren't among those timed here. For a metal complex that any cycle doses, a whole silane, H2, O2, O3 and N2O, that is only among the forms in which it lands from the gas. Atoms count as bonded within 1.22 times the sum of their covalent radii plus 0.1 Å, and hollows of different stacking aren't told apart.", "search": "The learned potential PET-MAD began 18 scans and 40 guesses with the bonds half made, and refined the lowest, which it also tried at 24 other places. Another learned potential climbed from 32 copies of the lowest tops. DFT tried 3 of the lowest paths, and a lower one may exist. Moves between sites and conformers are taken to be faster than the step. One calculator jumped between all these structures, which is the likely cause of any warning on its trajectory's energy.", "known_errors": ["Against 15 barriers of small molecules on Ru, Rh, Ir and NiAl, derived from measurements (three are those of functionals that match molecular beams, one of them RPBE), the mean absolute error was 0.41 eV (46% of the mean size) in rev-vdW-DF2, 0.50 (55%) in r²SCAN+rVV10, 0.35 (39%) in optB88-vdW and 0.16 (18%) in RPBE. On average rev-vdW-DF2 put the 7 from the gas 0.56 eV (77%) too low, the 5 splittings on the surface 0.29 eV (31%) too low and the 3 recombinations 0.28 eV (22%) too high. In rev-vdW-DF2, 29 differences between them of over 0.2 eV (0.87 on average) were 58% off, and 86% had the right sign. So rev-vdW-DF2 missed our pass mark (0.2 eV and 25%, with differences under 50% off and 85% right in sign). RPBE met it. Trends between faces are barely tested. No measured case had a halogen, a precursor or a large ligand, or was on Mo or a silicide.", "A random 162 steps were searched again on PET-MAD alone, about three times as hard and from another seed. In rev-vdW-DF2 its top was over 0.1 eV lower (about 14% of a typical barrier) in 24, and that much higher in 11. Only 10 of the lower ones were converged saddles that lead to the products, and those were at most 0.5 eV lower.", "As a test of the program alone, VASP made r²SCAN+rVV10 single points on the same structures for 1099 steps of smaller fragments without spin. Its barriers differed from our DFT code's by a mean 0.004 eV (0.6% of their mean size), and by at most 0.03."], "outcome": "On the lowest proposed path DFT couldn't converge this step's saddle, so the barrier is only an estimate, which may be too high or too low. The top is no stationary point: DFT relaxed it with its reacting coordinates held where PET-MAD's path was highest, and with springs on any other bond within the adsorbate that was about to part. ", "in_rev-vdW-DF2": {"apart": {"F*": "F to 1 Si", "HF*": "no bond to the slab", "SiH3SiH2SiH2*": "Si to 1 Mo and 1 Si; Si to 2 Mo and 1 Si (×2); H to 1 Mo (×3)"}, "at_the_top": {"bonds_to_the_slab_Å": {"Si1–Mo(s)": [2.51, 2.7], "H3–Mo(s)": [1.83], "H4–Mo(s)": [1.76], "Si8–Mo(s)": [2.53, 2.7], "H10–Mo(s)": [1.83], "F12–Si(s)": [1.98]}, "own_bonds_Å": {"Si1–H2": 1.51, "Si1–H3": 1.63, "Si1–H4": 1.77, "Si1–Si5": 2.37, "Si5–H6": 1.5, "Si5–H7": 1.5, "Si5–Si8": 2.37, "Si8–H10": 1.62, "Si8–H11": 1.52}, "bader_charge_e": -0.86, "bader_charges_e": {"Si1": 1.24, "Si5": 1.28, "Si8": 0.92, "F12": -0.76}, "work_function_eV": {"clean": 4.92, "with_it": 4.75}, "d_band_centre_of_the_bonded_atoms_when_clean_eV": -0.32, "largest_move_of_a_slab_atom_Å": 0.25, "wavenumbers_cm-1": "606i 56 74 102 132 176 183 191 237 246 269 287 349 386 437 482 495 590 617 638 640 667 682 722 810 870 1301 1368 1377 1537 1543 1702 2007 2056 2096 2108", "structure_Å": "Si1 0.00 0.00 1.36; H2 0.80 -0.64 2.47; H3 1.17 1.06 0.97; H4 -0.19 -1.69 0.86; Si5 -1.49 1.45 2.51; H6 -2.42 0.57 3.30; H7 -0.65 2.21 3.49; Si8 -2.83 3.02 1.34; H9 -2.45 5.05 1.37; H10 -4.14 2.13 0.97; H11 -3.61 3.66 2.48; F12 -2.28 6.05 1.83; Mo(s) 1.29 0.87 -0.85; Mo(s) -0.58 -1.18 -0.77; Mo(s) -2.25 4.14 -0.85; Mo(s) -4.13 2.15 -0.86; Si(s) -1.79 6.49 -0.04"}}, "notes": ["Si3H8* has no energy, as it relaxed to SiH2SiH2SiH2* + 2 H*."], "run_times": ["a search for a fragment's poses with the learned potential PET-MAD (65 atoms): 740 s on 16 vCPUs (Intel Xeon).", "a search for a step's saddles with the learned potential PET-MAD (66 atoms): 1,584 s on 16 vCPUs (AMD EPYC).", "rev-vdW-DF2 search for a saddle and its ends in our DFT code, with the learned potential PET-MAD choosing the steps (66 atoms): 2,156 s on 16 vCPUs (Intel Xeon).", "rev-vdW-DF2 relaxation of a slab in our DFT code (54 atoms): 20 s on 16 vCPUs (AMD EPYC).", "rev-vdW-DF2 single point on a slab in our DFT code, with a search for lower electronic states, 3 runs (54 to 66 atoms): 14 to 269 s each on 16 vCPUs (AMD EPYC, Intel Xeon).", "r²SCAN+rVV10 single point on a slab in our DFT code, with a search for lower electronic states, 2 runs (54 to 66 atoms): 94 to 105 s each on 16 vCPUs (Intel Xeon).", "optB88-vdW single point on a slab in our DFT code, with a search for lower electronic states, 2 runs (54 to 66 atoms): 19 to 53 s each on 16 vCPUs (AMD EPYC, Intel Xeon).", "RPBE single point on a slab in our DFT code, with a search for lower electronic states, 2 runs (54 to 66 atoms): 16 to 26 s each on 16 vCPUs (AMD EPYC, Intel Xeon).", "searches for saddles and their ends with a learned potential, and not DFT (66 atoms): 26 s on one shared H100.", "rev-vdW-DF2 force constants of an adsorbate by finite differences in our DFT code, 2 runs (66 atoms): 358 to 604 s each on 16 vCPUs (Intel Xeon)."]}